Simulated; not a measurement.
{"material": "ZrZn on 3C-SiC(001)", "family": "contacts to silicon carbide", "design": {"semiconductor": "3C-SiC", "face": "(001)", "contact": "ZrZn"}, "name": "ZrZn on 3C-SiC(001)", "semiconductor": "3C-SiC", "semiconductor_face": "(001)", "contact": "ZrZn", "contact_structure": "relaxed from COD 1540230", "contact_space_group": "Pm-3m", "spin": "none, so any magnetic order is left out", "terminating_element": null, "segregated_element": null, "method": "Periodic cells of alternating semiconductor and contact, each with two interfaces and its own orientation of the contact, which takes the strain. The learned potential PET-MAD chose each cell's endings and arrangement. Our DFT code then relaxed all but the semiconductor's middle in r²SCAN (PAW, 480 eV). A barrier joins r²SCAN's Fermi level to the bulk's HSE06 band edges through the electrostatic potential in that middle, with spin–orbit coupling in the valence edge. It and the interface energy are means of the cell's two interfaces. The interface energy is against the bulk semiconductor and the strained contact, whose strain energy is the learned potential's, at the chemical potentials given, which are in the middle of any range that is left free, and against the pure element for any added atoms. That with no reservoir has each cell at the potentials that favour it least, of those that the two crystals allow. A relaxation has settled once its forces are under 0.12 eV/Å and the next step promises under 0.03 eV, or once they are under 0.35 eV/Å and two steps have gained under 0.03 eV.", "check_against_measurements": {"summary": "This method failed its comparison with measurements on such contacts. Against 8 published barriers of cleanly laid or reacted contacts on bare 6H-SiC, it was 0.39 eV off (root mean square), and 0.18 eV too high on average. Seven more, on oxygen-covered 3C-SiC, were 0.71 eV too low. Over all 15, the difference between two contacts was 0.51 eV off, which is worse than the 0.41 eV of predicting none, and had the right sign in only 12 of 23 pairs that differ by 0.2 eV or more. Most compounds, and interface energies, are unchecked. The calculated gaps are 0.11 to 0.14 eV under the measured ones in Hara's thesis (Kyoto University). So these values are this method's, and aren't known to be a real contact's.", "properties": {}}, "notes": ["with one cell, the barrier is that of the arrangement found, and another search could give a different one", "every interface is clean and at 0 K; the search lets the outer 3 to 4 Å of each crystal mix, which for a reactive metal can take up most or all of the contact, as that may be only 11 Å thick", "the search is short and can miss the lowest arrangement, and the barriers have no image lowering or band bending", "the k-mesh is shifted to leave out the zone's centre, so states at a band's very edge aren't sampled; a negative barrier means that the Fermi level lies in the band, and its size is rough", "VASP supplied the band edges' small steps from the k-mesh to the true extrema, and the spin–orbit shift"], "electron_barrier_eV": 0.16, "hole_barrier_eV": 2.06, "hse06_band_gap_eV": 2.22, "interface_energy_J_per_m2": 1.67, "interface_energy_with_no_reservoir_J_per_m2": 2.07, "values_are": "means over the cells", "cells_without_a_result": 0, "barrier_standard_error_eV": 0.27, "barrier_standard_error_is": "from the 0.27 eV by which such a contact's cells usually scatter", "chemical_potentials_against_the_elements_eV": {"Si": -0.36, "C": -0.36, "Zr": -0.33, "Zn": -0.33}, "cells": [{"contact_face": "(100)", "contact_strains_percent": [3.6, 3.6], "area_angstrom2": 47.4, "formula": "C54Si51Zn16Zr20", "electron_barrier_eV": 0.16, "hole_barrier_eV": 2.06, "interface_energy_J_per_m2": 1.67, "k_mesh": [4, 4, 1], "largest_force_eV_per_angstrom": 0.118, "relaxation_settled": true, "thickest_mixed_layer_angstrom": 0.0, "contact_atoms": 36, "contact_atoms_over_3.6_angstrom_from_the_semiconductors": 25, "structure_from_the_learned_potential": {"lattice_angstrom": [[3.079, 6.157, 0.0], [-6.157, 3.079, 0.0], [-1.482, 3.093, 37.503]], "species": ["Zr", "Zr", "Zr", "Zr", "Zn", "Zn", "Zn", "Zn", "Zr", "Zr", "Zr", "Zr", "Si", "C", "C", "C", "C", "Si", "Si", "Si", "Si", "Si", "C", "C", "C", "C", "C", "Si", "Si", "Si", "Si", "Si", "C", "C", "C", "C", "C", "Si", "Si", "Si", "Si", "Si", "C", "C", "C", "C", "C", "Si", "Si", "Si", "Si", "Si", "C", "C", "C", "C", "C", "Si", "Si", "Si", "Si", "Si", "C", "C", "C", "C", "C", "Si", "Si", "Si", "Si", "Si", "C", "C", "C", "C", "C", "Si", "Si", "Si", "Si", "Si", "C", "C", "C", "C", "C", "Si", "Si", "Si", "Si", "Si", "C", "C", "C", "C", "C", "Si", "Si", "Si", "Si", "Si", "C", "C", "C", "C", "C", "Si", "Si", "Si", "Si", "Si", "C", "C", "C", "C", "C", "Zr", "Zr", "Zr", "Zr", "Zn", "Zn", "Zn", "Zn", "Zr", "Zr", "Zr", "Zr", "Zn", "Zn", "Zn", "Zn", "Zr", "Zr", "Zr", "Zr", "Zn", "Zn", "Zn", "Zn"], "cartesian_positions_angstrom": [[-3.799, 3.84, -16.253], [0.736, 5.374, -16.242], [-2.294, 6.928, -16.25], [-0.739, 2.255, -16.21], [-3.056, 9.181, -14.985], [-1.54, 4.606, -14.933], [-4.598, 6.168, -14.633], [-3.076, 1.543, -14.605], [-4.47, 3.784, -12.928], [1.412, 5.497, -12.904], [-2.166, 6.289, -12.803], [-0.901, 2.975, -12.796], [-3.081, 1.557, -12.061], [-3.003, 4.6, -11.502], [0.122, 1.51, -11.502], [-0.072, 4.657, -11.5], [-3.207, 7.719, -11.487], [-1.374, 1.522, -10.364], [-1.538, 4.626, -10.363], [-1.704, 7.72, -10.361], [-4.55, 4.619, -10.359], [1.467, 4.624, -10.351], [-4.62, 6.159, -9.279], [-1.526, 3.07, -9.263], [-1.553, 6.176, -9.259], [-4.611, 3.084, -9.257], [1.531, 6.161, -9.254], [-3.068, 3.063, -8.174], [-0.01, 6.181, -8.171], [0.001, 3.078, -8.166], [-3.082, 6.164, -8.165], [-6.157, 3.082, -8.159], [-3.081, 4.615, -7.092], [0.0, 4.627, -7.092], [0.001, 1.543, -7.078], [-3.082, 7.7, -7.078], [-3.079, 1.543, -7.072], [-1.54, 4.62, -5.995], [-4.615, 4.618, -5.989], [1.535, 4.621, -5.989], [-1.54, 7.699, -5.985], [-1.539, 1.542, -5.984], [-4.618, 3.08, -4.9], [1.539, 3.08, -4.903], [1.539, 6.158, -4.9], [-1.539, 3.083, -4.902], [-1.54, 6.157, -4.903], [0.0, 6.157, -3.81], [-3.079, 3.079, -3.81], [-3.079, 6.157, -3.81], [0.0, 0.0, -3.81], [0.0, 3.079, -3.81], [-3.079, 1.539, -2.721], [-3.079, 4.618, -2.721], [-3.079, 7.696, -2.721], [0.0, 1.539, -2.721], [0.0, 4.618, -2.721], [1.539, 4.618, -1.633], [-1.539, 1.539, -1.633], [-1.539, 4.618, -1.633], [-1.539, 7.696, -1.633], [-4.618, 4.618, -1.633], [1.539, 6.157, -0.544], [-1.539, 3.079, -0.544], [-1.539, 6.157, -0.544], [-4.618, 3.079, -0.544], [1.539, 3.079, -0.544], [-3.079, 6.157, 0.544], [0.0, 0.0, 0.544], [0.0, 3.079, 0.544], [0.0, 6.157, 0.544], [-3.079, 3.079, 0.544], [-3.079, 7.696, 1.633], [0.0, 1.539, 1.633], [0.0, 4.618, 1.633], [-3.079, 1.539, 1.633], [-3.079, 4.618, 1.633], [-1.539, 4.618, 2.721], [-1.539, 7.696, 2.721], [-4.618, 4.618, 2.721], [1.539, 4.618, 2.721], [-1.539, 1.539, 2.721], [-1.539, 6.157, 3.81], [-4.618, 3.079, 3.81], [1.539, 3.079, 3.81], [1.539, 6.157, 3.81], [-1.539, 3.079, 3.81], [-0.001, 3.081, 4.901], [0.0, 6.156, 4.899], [-3.077, 3.074, 4.9], [-3.078, 6.154, 4.897], [0.0, 0.0, 4.897], [-3.079, 7.695, 5.979], [-3.078, 4.612, 5.991], [0.001, 1.542, 5.992], [-0.007, 4.62, 5.996], [0.007, 7.691, 5.996], [1.545, 4.619, 7.067], [-1.544, 7.686, 7.065], [-4.616, 4.614, 7.077], [-1.53, 1.524, 7.084], [-1.548, 4.626, 7.084], [-4.599, 3.059, 8.148], [1.523, 3.089, 8.15], [-1.572, 6.164, 8.173], [1.569, 6.141, 8.173], [-1.538, 3.074, 8.19], [-0.003, 6.152, 9.236], [-3.065, 3.076, 9.254], [-0.011, 3.072, 9.254], [-3.021, 9.194, 9.292], [-3.133, 6.189, 9.299], [-0.014, 7.634, 10.402], [0.006, 4.674, 10.404], [0.093, 1.525, 10.409], [-3.173, 4.624, 10.415], [-3.079, 7.694, 10.574], [1.645, 6.626, 11.558], [-1.649, 5.668, 11.584], [-4.237, 2.921, 11.606], [1.141, 3.227, 11.618], [-1.497, 3.083, 13.415], [-3.055, 7.676, 13.441], [0.064, 6.108, 13.747], [-4.496, 4.627, 13.757], [-0.665, 0.771, 14.95], [-3.786, 2.261, 14.957], [0.818, 3.843, 14.994], [-2.251, 5.378, 15.013], [0.087, 6.156, 16.562], [-3.017, 7.698, 16.566], [-1.484, 3.059, 16.546], [-4.541, 4.602, 16.573], [0.83, 3.841, 18.122], [-2.226, 5.38, 18.138], [-0.698, 0.761, 18.118], [-3.775, 2.296, 18.117], [0.07, 6.163, 19.709], [-3.006, 7.685, 19.677], [-1.476, 3.07, 19.69], [-4.539, 4.618, 19.664]]}, "structure_relaxed_in_r2scan": {"lattice_angstrom": [[3.079, 6.157, 0.0], [-6.157, 3.079, 0.0], [-1.463, 3.072, 37.602]], "species": ["Zr", "Zr", "Zr", "Zr", "Zn", "Zn", "Zn", "Zn", "Zr", "Zr", "Zr", "Zr", "Si", "C", "C", "C", "C", "Si", "Si", "Si", "Si", "Si", "C", "C", "C", "C", "C", "Si", "Si", "Si", "Si", "Si", "C", "C", "C", "C", "C", "Si", "Si", "Si", "Si", "Si", "C", "C", "C", "C", "C", "Si", "Si", "Si", "Si", "Si", "C", "C", "C", "C", "C", "Si", "Si", "Si", "Si", "Si", "C", "C", "C", "C", "C", "Si", "Si", "Si", "Si", "Si", "C", "C", "C", "C", "C", "Si", "Si", "Si", "Si", "Si", "C", "C", "C", "C", "C", "Si", "Si", "Si", "Si", "Si", "C", "C", "C", "C", "C", "Si", "Si", "Si", "Si", "Si", "C", "C", "C", "C", "C", "Si", "Si", "Si", "Si", "Si", "C", "C", "C", "C", "C", "Zr", "Zr", "Zr", "Zr", "Zn", "Zn", "Zn", "Zn", "Zr", "Zr", "Zr", "Zr", "Zn", "Zn", "Zn", "Zn", "Zr", "Zr", "Zr", "Zr", "Zn", "Zn", "Zn", "Zn"], "cartesian_positions_angstrom": [[-3.805, 3.852, -16.227], [0.708, 5.369, -16.21], [-2.295, 6.967, -16.201], [-0.779, 2.257, -16.207], [-3.082, 9.228, -14.97], [-1.557, 4.605, -14.899], [-4.616, 6.156, -14.579], [-3.075, 1.545, -14.546], [-4.488, 3.753, -12.896], [1.416, 5.494, -12.888], [-2.254, 6.264, -12.794], [-0.817, 2.978, -12.791], [-3.078, 1.543, -12.042], [-3.012, 4.604, -11.476], [0.106, 1.48, -11.487], [-0.063, 4.634, -11.475], [-3.185, 7.75, -11.483], [-1.383, 1.516, -10.36], [-1.539, 4.619, -10.358], [-1.694, 7.719, -10.359], [-4.557, 4.622, -10.35], [1.478, 4.613, -10.348], [-4.617, 6.156, -9.269], [-1.521, 3.066, -9.254], [-1.556, 6.17, -9.253], [-4.609, 3.085, -9.25], [1.531, 6.151, -9.248], [-3.066, 3.061, -8.173], [-0.011, 6.175, -8.172], [-0.001, 3.075, -8.163], [-3.077, 6.16, -8.163], [-6.156, 3.079, -8.16], [-3.079, 4.612, -7.087], [0.001, 4.623, -7.087], [0.004, 1.539, -7.074], [-3.081, 7.697, -7.075], [-3.078, 1.54, -7.07], [-1.539, 4.618, -5.994], [-4.614, 4.615, -5.989], [1.537, 4.62, -5.989], [-1.539, 7.697, -5.985], [-1.539, 1.539, -5.985], [-4.618, 3.079, -4.898], [1.539, 3.078, -4.901], [1.539, 6.157, -4.898], [-1.539, 3.08, -4.901], [-1.54, 6.155, -4.901], [0.0, 6.157, -3.81], [-3.079, 3.079, -3.81], [-3.079, 6.157, -3.81], [0.0, 0.0, -3.81], [0.0, 3.079, -3.81], [-3.079, 1.539, -2.721], [-3.079, 4.618, -2.721], [-3.079, 7.696, -2.721], [0.0, 1.539, -2.721], [0.0, 4.618, -2.721], [1.539, 4.618, -1.633], [-1.539, 1.539, -1.633], [-1.539, 4.618, -1.633], [-1.539, 7.696, -1.633], [-4.618, 4.618, -1.633], [1.539, 6.157, -0.544], [-1.539, 3.079, -0.544], [-1.539, 6.157, -0.544], [-4.618, 3.079, -0.544], [1.539, 3.079, -0.544], [-3.079, 6.157, 0.544], [0.0, 0.0, 0.544], [0.0, 3.079, 0.544], [0.0, 6.157, 0.544], [-3.079, 3.079, 0.544], [-3.079, 7.696, 1.633], [0.0, 1.539, 1.633], [0.0, 4.618, 1.633], [-3.079, 1.539, 1.633], [-3.079, 4.618, 1.633], [-1.539, 4.618, 2.721], [-1.539, 7.696, 2.721], [-4.618, 4.618, 2.721], [1.539, 4.618, 2.721], [-1.539, 1.539, 2.721], [-1.539, 6.157, 3.81], [-4.618, 3.079, 3.81], [1.539, 3.079, 3.81], [1.539, 6.157, 3.81], [-1.539, 3.079, 3.81], [-0.001, 3.082, 4.9], [-0.0, 6.158, 4.897], [-3.078, 3.076, 4.9], [-3.079, 6.157, 4.896], [0.001, 0.002, 4.896], [-3.079, 7.697, 5.976], [-3.082, 4.614, 5.988], [0.002, 1.544, 5.989], [-0.006, 4.623, 5.991], [0.005, 7.692, 5.992], [1.544, 4.623, 7.065], [-1.545, 7.692, 7.066], [-4.618, 4.62, 7.081], [-1.53, 1.526, 7.079], [-1.551, 4.634, 7.078], [-4.605, 3.063, 8.15], [1.528, 3.097, 8.153], [-1.571, 6.167, 8.166], [1.566, 6.148, 8.164], [-1.541, 3.081, 8.172], [-0.004, 6.157, 9.228], [-3.063, 3.08, 9.242], [-0.016, 3.084, 9.239], [-3.034, 9.199, 9.293], [-3.124, 6.198, 9.307], [0.007, 7.649, 10.356], [-0.01, 4.669, 10.361], [0.1, 1.536, 10.379], [-3.182, 4.624, 10.391], [-3.082, 7.701, 10.566], [1.632, 6.761, 11.579], [-1.627, 5.525, 11.616], [-4.218, 2.905, 11.609], [1.116, 3.224, 11.615], [-1.496, 3.075, 13.288], [-3.055, 7.66, 13.487], [0.077, 6.109, 13.713], [-4.48, 4.647, 13.724], [-0.631, 0.783, 14.946], [-3.774, 2.25, 14.935], [0.806, 3.856, 14.989], [-2.259, 5.365, 15.028], [0.108, 6.162, 16.584], [-3.02, 7.702, 16.602], [-1.49, 3.039, 16.569], [-4.539, 4.594, 16.632], [0.818, 3.85, 18.177], [-2.213, 5.379, 18.189], [-0.704, 0.759, 18.19], [-3.765, 2.276, 18.175], [0.081, 6.153, 19.821], [-3.01, 7.684, 19.744], [-1.479, 3.06, 19.773], [-4.536, 4.604, 19.727]]}}], "notes_on_the_results": {"notes": ["the search could add or remove atoms at the chemical potentials given, as if from a reservoir, and the interface energy includes what that gained; had the two crystals been their only source, with pure elements left over, the same cells would give 2.07 J/m², or less if those elements reacted in turn"]}, "run_times": ["structure search with the learned potential PET-MAD (141 atoms): 574 s on 16 vCPUs (Intel Xeon).", "r²SCAN relaxation in our DFT code (141 atoms): 119 s on 16 vCPUs (Intel Xeon).", "r²SCAN single point in our DFT code (141 atoms): 536 s on 16 vCPUs (Intel Xeon)."]}